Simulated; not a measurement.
{"step": "CH3C* + O* → CH2C* + OH*", "face": "Ru(10-15)", "about": "Part of a network of reactions for the thermal atomic layer deposition of Ru on itself. The slab was cut from the crystal at rev-vdW-DF2's lattice (a = 2.711, c = 4.276 Å), and is 7.2 Å thick, with its lowest 50% of atoms held. It has narrow (0001) terraces, between steps of both close-packed sorts. In rev-vdW-DF2's tests of this slab with Cl, CO and an adatom, a finer k-mesh than the energies' moved an energy of adsorption by up to 0.01 eV (0.6%), a wider cell (where the site was the same) by 0.01 eV (0.6%), and more held layers by 0.13 eV (7.0%), where the percentages are of those energies' mean size.", "method": "Plane-wave PAW DFT in our DFT code. rev-vdW-DF2 made the structures and vibrations, from starts that learned potentials proposed, and r²SCAN+rVV10, optB88-vdW and RPBE are single points on those structures. optB88-vdW is close kin to rev-vdW-DF2, so their agreement shows little, and RPBE has no dispersion, so it binds large fragments too weakly. A star marks what is adsorbed. Each fragment is alone in its cell on a clean face, where a film that grows is crowded and rough. Energies are electronic, with no zero-point energy unless they say so. The slab is Ru80, with its lowest 40 atoms held, in a cell of 1.35 nm² by 22.5 Å, with a dipole correction. Its k-mesh is 2×2 shifted for structures and 3×3 for energies, which are extrapolated from a Gaussian smearing of 0.2 eV. Each energy had a search for lower electronic states. rev-vdW-DF2's also tested for a magnet, and the other methods have spin only where it found one. Wavenumbers are with the slab held still, so by the reduced mass the stretch of a bond to one of its atoms is too low, by up to about half where that atom is much the lighter. Reactants and products are each at their lowest found, and apart, from runs that aren't among those timed here. Atoms count as bonded within 1.22 times the sum of their covalent radii plus 0.1 Å, and hollows of different stacking aren't told apart.", "search": "The learned potential PET-MAD began 18 scans and 40 guesses with the bonds half made, and refined the lowest, which it also tried at 24 other places. Another learned potential climbed from 32 copies of the lowest tops. DFT tried 3 of the lowest paths, and a lower one may exist. Moves between sites and conformers are taken to be faster than the step. One calculator jumped between all these structures, which is the likely cause of any warning on its trajectory's energy.", "known_errors": ["Against 15 barriers of small molecules on Ru, Rh, Ir and NiAl, derived from measurements (three are those of functionals that match molecular beams, one of them RPBE), the mean absolute error was 0.41 eV (46% of the mean size) in rev-vdW-DF2, 0.50 (55%) in r²SCAN+rVV10, 0.35 (39%) in optB88-vdW and 0.16 (18%) in RPBE. On average rev-vdW-DF2 put the 7 from the gas 0.56 eV (77%) too low, the 5 splittings on the surface 0.29 eV (31%) too low and the 3 recombinations 0.28 eV (22%) too high. In rev-vdW-DF2, 29 differences between them of over 0.2 eV (0.87 on average) were 58% off, and 86% had the right sign. So rev-vdW-DF2 missed our pass mark (0.2 eV and 25%, with differences under 50% off and 85% right in sign). RPBE met it. Trends between faces are barely tested. No measured case had a halogen, a precursor or a large ligand, or was on Mo or a silicide.", "A random 162 steps were searched again on PET-MAD alone, about three times as hard and from another seed. In rev-vdW-DF2 its top was over 0.1 eV lower (about 14% of a typical barrier) in 24, and that much higher in 11. Only 10 of the lower ones were converged saddles that lead to the products, and those were at most 0.5 eV lower.", "As a test of the program alone, VASP made r²SCAN+rVV10 single points on the same structures for 1099 steps of smaller fragments without spin. Its barriers differed from our DFT code's by a mean 0.004 eV (0.6% of their mean size), and by at most 0.03."], "outcome": "The top is a saddle that was converged on DFT's forces, with a negative curvature along its mode. DFT relaxations from its two sides gave the structures before and after it. Those could stop at 0.05 eV/Å, so either may be a shelf and no true minimum.", "top_above_the_reactants_eV": {"rev-vdW-DF2": 1.12, "r²SCAN+rVV10": 1.2, "optB88-vdW": 1.13, "RPBE": 1.23, "range": "0.11 eV, 9% of their mean size (0.08 eV without RPBE)"}, "reaction_energy_eV": {"rev-vdW-DF2": -0.06, "r²SCAN+rVV10": -0.09, "optB88-vdW": -0.01, "RPBE": 0.03, "range": "0.12 eV, of values near zero (0.08 eV without RPBE)", "signs": "too near zero to tell"}, "rates": {"about": "By transition-state theory, at kT/h over the highest in free energy of the top and the two sides, with no tunnelling, diffusion or count of equivalent paths. Where two fragments meet, a constant is per site, and is to be multiplied by both coverages. The adsorbate's atoms vibrate harmonically on a rigid slab, with imaginary modes and those under 50 cm⁻¹ raised to that, which understates the entropy of what is loosely bound.", "°C": [200, 300, 400], "forward": {"rev-vdW-DF2_zero_point_change_to_the_top_eV": -0.11, "rev-vdW-DF2_prefactor_over_the_top_at_300_°C_per_s": "1.0e+12", "log10_rate_constant_per_s": {"rev-vdW-DF2": [1.2, 3.1, 4.4], "r²SCAN+rVV10": [0.4, 2.4, 3.9], "optB88-vdW": [1.1, 3.0, 4.3], "RPBE": [0.1, 2.2, 3.6], "range": [1.1, 0.9, 0.8], "range_without_RPBE": [0.8, 0.7, 0.5]}}, "backward": {"rev-vdW-DF2_zero_point_change_to_the_top_eV": -0.06, "rev-vdW-DF2_prefactor_over_the_top_at_300_°C_per_s": "2.5e+12", "log10_rate_constant_per_s": {"rev-vdW-DF2": [0.5, 2.5, 4.0], "r²SCAN+rVV10": [-0.7, 1.6, 3.2], "optB88-vdW": [0.8, 2.8, 4.2], "RPBE": [0.3, 2.4, 3.9], "range": [1.5, 1.2, 1.0], "range_without_RPBE": [1.5, 1.2, 1.0]}}}, "in_rev-vdW-DF2": {"apart": {"CH3C*": "C to 4 Ru", "O*": "O to 2 Ru", "CH2C*": "C to 3 Ru; C to 2 Ru", "OH*": "O to 2 Ru"}, "along_the_path": {"before": {"eV_against_the_top_on_the_structures_mesh": -0.59, "parting_C2–H5_Å": 1.1, "forming_H5–O6_Å": 2.09, "bonded": "C to 3 Ru; O to 2 Ru"}, "top": {"eV_against_the_top_on_the_structures_mesh": 0.0, "parting_C2–H5_Å": 1.34, "forming_H5–O6_Å": 1.27, "bonded": "C to 3 Ru; O to 2 Ru"}, "after": {"eV_against_the_top_on_the_structures_mesh": -0.76, "parting_C2–H5_Å": 2.5, "forming_H5–O6_Å": 0.98, "bonded": "C to 3 Ru; C to 1 Ru; O to 2 Ru"}}, "at_the_top": {"bonds_to_the_slab_Å": {"C1–Ru(s)": [2.0, 2.02, 2.02], "O6–Ru(s)": [2.0, 2.01]}, "own_bonds_Å": {"C1–C2": 1.45, "C2–H3": 1.1, "C2–H4": 1.1, "C2–H5": 1.34}, "bader_charge_e": -1.12, "bader_charges_e": {"C1": -0.5, "C2": -0.18, "H3": 0.04, "H4": 0.04, "H5": 0.38, "O6": -0.9}, "work_function_eV": {"clean": 4.87, "with_it": 4.89}, "d_band_centre_of_the_bonded_atoms_when_clean_eV": -1.45, "largest_move_of_a_slab_atom_Å": 0.13, "wavenumbers_cm-1": "1452i 177 182 253 372 414 470 538 549 578 915 979 1161 1231 1259 1380 2959 3044", "structure_Å": "C1 0.00 0.00 -0.05; C2 -0.16 -0.02 1.38; H3 -0.41 -0.98 1.86; H4 -0.61 0.87 1.86; H5 1.15 0.12 1.61; O6 2.40 0.26 1.39; Ru(s) 0.60 -1.35 -1.44; Ru(s) 0.30 1.44 -1.44; Ru(s) -1.89 -0.20 -0.67; Ru(s) 2.92 -1.01 -0.07; Ru(s) 2.64 1.61 -0.07"}}, "run_times": ["a search for a fragment's poses with the learned potential PET-MAD (85 atoms): 172 s on 16 vCPUs (AMD EPYC).", "a search for a step's saddles with the learned potential PET-MAD (86 atoms): 401 s on 16 vCPUs (AMD EPYC).", "rev-vdW-DF2 search for a saddle and its ends in our DFT code, with the learned potential PET-MAD choosing the steps (86 atoms): 1,130 s on 16 vCPUs (AMD EPYC).", "rev-vdW-DF2 relaxation of a slab in our DFT code (80 atoms): 45 s on 16 vCPUs (AMD EPYC).", "rev-vdW-DF2 single point on a slab in our DFT code, with a search for lower electronic states, 3 runs (80 to 86 atoms): 29 to 500 s each on 16 vCPUs (AMD EPYC).", "r²SCAN+rVV10 single point on a slab in our DFT code, with a search for lower electronic states, 2 runs (80 to 86 atoms): 156 to 238 s each on 16 vCPUs (AMD EPYC).", "optB88-vdW single point on a slab in our DFT code, with a search for lower electronic states, 2 runs (80 to 86 atoms): 54 to 299 s each on 16 vCPUs (AMD EPYC, Intel Xeon).", "RPBE single point on a slab in our DFT code, with a search for lower electronic states, 2 runs (80 to 86 atoms): 37 to 50 s each on 16 vCPUs (AMD EPYC).", "searches for saddles and their ends with a learned potential, and not DFT (86 atoms): 22 s on one shared H100.", "rev-vdW-DF2 force constants of an adsorbate by finite differences in our DFT code (86 atoms): 1,884 s on 16 vCPUs (Intel Xeon)."]}